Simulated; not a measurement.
{"formula": "Sr3Ni2Zn2As4", "space_group": "P-3m1", "property": "relaxed structure and formation energy", "method": {"name": "r²SCAN", "program": "dft", "known_error": "On magnetic metals in our tests, it missed measured formation enthalpies by 0.08 eV per atom and volumes by 2% on average. Its competing phases and elements may have used any of our builds. Put on one zero, their energies agreed within 0.13 meV per atom in nine of ten, but about one magnetic run in fifty ended in another state."}, "notes": ["A learned potential took the relaxation's first steps, and DFT finished it. No distortion of lower symmetry was looked for, except any that an order of spins or orbitals brings, so the crystal may be unstable against one.", "The hull is built from a list of measured and predicted phases of these elements, in the same method. Most of those were relaxed by a learned potential and then loosely by DFT, which in a few left the potential's cell as it was.", "In our tests the cohesive energies of 22 transition metals missed by 0.4 eV per atom on average, and a compound carries its elements' errors in proportion.", "The states at the Fermi level are averaged over about 0.1 eV.", "A label such as Sr1 counts that element's sites, in the structure's order.", "Our list of phases has no other structure of this formula, so none was compared."], "caution": "Some of these results are doubtful; see the notes after them.", "structure": {"cell": {"a": 4.126, "c": 16.288}, "sites": [["Sr", "1a", 0, 0, 0], ["Sr", "2c", 0, 0, 0.2737], ["Ni", "2d", "1/3", "2/3", 0.1369], ["Zn", "2d", "1/3", "2/3", 0.5571], ["As", "2d", "1/3", "2/3", 0.3973], ["As", "2d", "1/3", "2/3", 0.8626]], "relaxed_in": "r²SCAN", "before_relaxation": {"source": "a calculated one from the Alexandria database", "space_group": "P-3m1", "cell": {"a": 4.159, "c": 16.43}, "sites": [["Sr", "1a", 0, 0, 0], ["Sr", "2c", 0, 0, 0.2733], ["Ni", "2d", "1/3", "2/3", 0.1366], ["Zn", "2d", "1/3", "2/3", 0.557], ["As", "2d", "1/3", "2/3", 0.3965], ["As", "2d", "1/3", "2/3", 0.8625]]}}, "values": {"formation_energy_eV_per_atom": -0.839, "energy_above_hull_meV_per_atom": 57, "cohesive_energy_eV_per_atom": 3.49, "band_gap_eV": 0.0, "states_at_fermi_level_per_eV_per_atom": 0.43, "unenhanced_sommerfeld_coefficient_mJ_per_K2_per_mol_of_atoms": 1.01, "density_g_per_cm3": 5.6, "volume_Å3_per_atom": 21.83, "magnetic_order": "ferromagnetic", "kind_of_order_is_decided_in_this_method": false, "net_moment_μB_per_formula_unit": 0.54, "dimensions_of_bonding": 3, "is_polar": false, "nearest_neighbours_Å": {"Ni–As": 2.38, "Zn–As": 2.5, "Sr–As": 3.12, "Sr–Ni": 3.26}, "neighbours": {"Sr1": "6 Ni at 3.26 Å and 6 As at 3.27 Å [SrAs₆ octahedron, angles 78 to 102°]", "Sr2": "6 As (3 at 3.12 and 3 at 3.26 Å) and 3 Ni at 3.26 Å [SrAs₆ octahedron, angles 79 to 99°]", "Ni": "3 As at 2.38 Å and 6 Sr at 3.26 Å [NiAs₃ trigonal plane]", "Zn": "4 As (3 at 2.50 and 1 at 2.60 Å) and 3 Zn at 3.02 Å [ZnAs₄ tetrahedron]", "As1": "4 Zn (3 at 2.50 and 1 at 2.60 Å) and 3 Sr at 3.12 Å", "As2": "3 Ni at 2.38 Å and 6 Sr (3 at 3.26 and 3 at 3.27 Å)"}, "shortest_distances_of_other_pairs_Å": {"Sr–Zn": 3.64}, "lowest_mixture_of_other_formulas": [{"formula": "Sr2ZnAs2", "space_group": "Ibam", "share_of_atoms": 0.535, "formation_energy_eV_per_atom": -1.153, "structure_is_by_analogy": true}, {"formula": "SrNi5As3", "space_group": "Cmcm", "share_of_atoms": 0.289, "formation_energy_eV_per_atom": -0.551, "structure_is_from": "the Materials Project"}, {"formula": "SrZn2As2", "space_group": "P-3m1", "share_of_atoms": 0.134, "formation_energy_eV_per_atom": -0.815, "structure_is_from": "the Materials Project"}, {"formula": "NiZn", "space_group": "P4/mmm", "share_of_atoms": 0.043, "formation_energy_eV_per_atom": -0.254, "structure_is_from": "the Materials Project"}], "energy_above_that_mixture_meV_per_atom": 57}, "notes_on_the_results": {"notes": ["Through its 6 As, Sr1 shares faces with 2 Sr, edges with 6 Sr and 6 Ni, and corners with 12 Sr (Sr–As–Sr 137°) and 6 Ni. Through its 6 As, Sr2 shares a face with 1 Sr, edges with 6 Sr, 3 Ni and 3 Zn, and corners with 6 Sr (Sr–As–Sr 137°), 3 Ni and 6 Zn. Through its 3 As, Ni shares edges with 6 Sr, and corners with 6 Sr and 6 Ni (Ni–As–Ni 120°). Through its 4 As, Zn shares edges with 3 Sr and 3 Zn, and corners with 6 Sr and 6 Zn (Zn–As–Zn 112°).", "The formation energy is relative to fcc Sr (ferromagnetic in r²SCAN, unlike the real metal; the moments lower that metal by about 8 meV per Sr atom), ferromagnetic fcc Ni, hcp Zn and black As (not its usual form).", "The magnetic order is undecided, since the lowest states are too close to rank with confidence. DFT often gives a metal weak moments that the real one lacks, so this one's may not be real."]}, "run_times": {"relaxation_and_ground_state": ["The learned potential PET-OMat, first guess at the structure, which DFT may not use (11 atoms): 9 s on 4 vCPUs (Intel Xeon).", "r²SCAN single point, 4 runs (11 atoms): from 14 s (225 k-points, light settings) to 32 s (225 k-points, spin-polarised, light settings) on 4 vCPUs (AMD EPYC), summing to 80 s.", "r²SCAN single point, 12 runs (spin-polarised): from 9 s (11 atoms, 288 k-points, light settings) to 84 s (44 atoms, 72 k-points, light settings) on 16 vCPUs (AMD EPYC), summing to 4.9 min.", "r²SCAN relaxation, 2 runs (11 atoms, 225 k-points, spin-polarised, 5 steps): 16 s each on 16 vCPUs (AMD EPYC).", "r²SCAN single point with band energies (11 atoms, 450 k-points, bands at 115 k-points, spin-polarised): 23 s on 16 vCPUs (AMD EPYC).", "Together these used 98 vCPU-minutes."]}}